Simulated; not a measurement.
{"formula": "CaBiCr2O6", "space_group": "Pmn2_1", "property": "orbital make-up of the electronic states", "method": {"name": "r²SCAN+U (U = 1 eV on Cr), with Löwdin's projections of the states", "program": "our DFT code", "known_error": "In our tests on eleven compounds of Cr to Ni, VASP's U, which acts on other orbitals than our DFT code's, gave the d states 1 to 9 points more of the valence edge, in one made the lowest empty state another band's, and moved the d states' centre up by up to 0.4 eV and the anion's p down by up to 0.6 in the five where those were compared, while another choice of orbitals often changes a share by 10 to 60% of itself."}, "notes": ["Our DFT code projects the states on free atoms' orbitals, made orthogonal by Löwdin's method, and our own script averages over energy, so counts and shares are approximate.", "A shell's centre is the mean energy of the middle 80% of its filled states, over all its element's atoms, and its marks are the means around their 10% and 90% points. Its count includes its share of the bonds, so a formally empty shell has one too.", "What a shell has below the lowest energy that is counted, as in the 2s bands of N, O and F, is left out, so its count can be short.", "Energies are from the Fermi level, and states are counted down to −12 eV, or −17 for Bi 6s. A shell may have gaps between its marks, so its centre is a mean and needn't be a level. Weight in a distant band can pull a mark far out, and the centre too.", "The U lowers the filled states of the shell that it acts on and raises the empty ones, so these figures depend on its size.", "Densities of states are of both spins, and are converged to about 5%, except beside narrow peaks and in dips. Those at the Fermi level are averaged over about 0.1 eV, so beside a steep edge they take in its tail.", "The rest of the states lies in shells that aren't named, such as most elements' outer s, or in no orbital, as between the atoms. Most metals' empty p shells aren't projected on, so their neighbours' counts and shares take in part of that weight.", "The empty d shell of Ca is projected on for the shares, and not for the counts.", "The d shell of Ca is wide enough to take in part of the neighbours' states, so its weight at the Fermi level can be too high.", "These states are calculated without spin–orbit coupling, which would split Bi 6p.", "The remaining notes are on the crystal's structure and ground state.", "r²SCAN+U can choose the wrong magnetic order, or give one to a crystal that really has none.", "With a U, an order of the d orbitals can distort a crystal far more than it really does."], "caution": "The crystal's structure or ground state is in some doubt; see the notes after the results.", "values": {"filled_shells": {"Bi 6s": {"electrons_per_atom": 1.7, "centre_eV": -8.49, "lower_mark_eV": -10.3, "upper_mark_eV": -1.0}, "Bi 6p": {"electrons_per_atom": 1.2, "centre_eV": -4.55, "lower_mark_eV": -5.9, "upper_mark_eV": -1.6}, "Cr 3d": {"electrons_per_atom": 4.0, "centre_eV": -2.72, "lower_mark_eV": -5.3, "upper_mark_eV": -0.3}, "O 2p": {"electrons_per_atom": 5.0, "centre_eV": -3.3, "lower_mark_eV": -5.4, "upper_mark_eV": -1.2}}, "states_at_the_fermi_level_per_eV_per_atom": 0.16, "mean_states_per_eV_per_atom_in_ranges_from_the_fermi_level": {"−1.5 to 0 eV": 0.46, "−0.3 to 0 eV": 0.52, "0 to 0.3 eV": 0.11, "0 to 1.5 eV": 0.067}, "shares_at_the_fermi_level_percent": {"Cr 3d": 51, "O 2p": 43, "Bi 6p": 2, "Bi 6s": 1, "Ca 3d": 1, "the rest": 3}, "states_at_the_fermi_level_per_eV_per_atom_of_its_element": {"Ca 3d": 0.01, "Bi 6s": 0.011, "Bi 6p": 0.028, "Cr 3d": 0.4, "O 2p": 0.11}}, "structure": {"cell": {"a": 7.582, "b": 5.487, "c": 5.329}, "sites": [["Ca", "2a", 0, 0.1985, 0], ["Bi", "2a", 0, 0.6989, 0.4728], ["Cr", "4b", 0.2489, 0.2499, 0.4873], ["O", "2a", 0, 0.2793, 0.5744], ["O", "2a", 0, 0.778, 0.8945], ["O", "4b", 0.2021, 0.4594, 0.1948], ["O", "4b", 0.2036, 0.9539, 0.2849]], "relaxed_in": "r²SCAN+U (U = 1 eV on Cr)", "starting_structure": "a calculated one from the Alexandria database"}, "ground_state": {"method": "r²SCAN+U", "program": "our DFT code", "energy_above_hull_meV_per_atom": 36, "magnetic_order": "ferromagnetic"}, "notes_on_the_results": {"notes": ["Within 1.5 eV of the Fermi level the density of states, per eV and atom and averaged over about 0.1 eV, is highest (0.82) at −0.35 eV. It stays above half of that from −0.97 to −0.12 eV. Within 1.5 eV of the Fermi level it is lowest (0.000) at the upper end of that range.", "The remaining notes are on the crystal's structure and ground state.", "The crystal's relaxation began in space group Cm with 10 atoms in the primitive cell, and didn't keep that symmetry.", "The electrons with a U may settle in several states, and this is the lowest that a search found in this cell.", "The ground state's Fermi level lies about 0.8 eV below a gap of about 1.4 eV, with 2 holes between them for every 20 atoms.", "The crystal comes out as a metal with its U, which suits insulators: a U favours moments, and an order of charges or orbitals that would open a gap can be missed."]}, "run_times": {"this_property": ["Our DFT code, r²SCAN+U single point with density of states, 2 runs (40 atoms, 140 k-points, 756-point k-mesh for the density of states, spin-polarised): 9.3 to 11 min each on 16 vCPUs (AMD EPYC).", "Of these, the runs added for the analysis of the shells (methods run: r²SCAN+U) used 3.0 vCPU-hours.", "Of these, the runs added for the analysis of the Fermi level (methods run: r²SCAN+U) used 2.5 vCPU-hours.", "A calculation may also rest on runs that weren't added for it."]}}